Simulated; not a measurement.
{"reaction": "Sn(hmds)2 + NH3 → Sn(NH2)(hmds) + SiMe3(NHSiMe3)", "what": "Exchange of hmds in bis(bis(trimethylsilyl)amido)tin with NH3, in the gas", "ligands": {"hmds": "bis(trimethylsilyl)amido", "NH2": "amido"}, "about": "Each species is calculated as one uncharged molecule in vacuum, in its lowest form found, whatever its form in a real solid, liquid or vapour. Molecules are chosen to fill series, and some have never been made.", "series": ["Exchange of X in SnX2 with NH3, in the gas", "Exchange of hmds in Sn(hmds)2 with a co-reactant, in the gas"], "method": {"program": "The DFT code, in Gaussian basis sets, with all electrons and scalar relativity (X2C).", "structures": "Shapes, conformers and spins were searched with the learned potential OrbMol-v2. The lowest few of each spin were then relaxed in PBE0-D3(BJ), which also gave the harmonic vibrations. That used x2c-TZVPPall on C and H, and the energies' basis on other atoms.", "energies": "Single points on those structures, each with a search for lower electronic states, in x2c-TZVPPall (quadruple zeta from K on) with added diffuse functions, and with no counterpoise correction. Open shells are unrestricted, and so is a singlet where that lowers it. Each species has the spin that is lowest in ωB97M-V, which is the main method. ωB97M(2) is a double hybrid.", "thermal_terms": "An ideal gas at 1 bar, of rigid rotors with PBE0-D3(BJ)'s unscaled harmonic vibrations. The entropy of modes under about 100 cm⁻¹ is damped by Grimme's formula. Only one conformer counts, so entropies and free energies of floppy molecules are rough. All the methods share these terms, and the spin–orbit shift.", "charges_and_bond_orders": "Intrinsic charges and spin populations come from the DFT code's own form of intrinsic atomic orbitals, and bond orders are Wiberg–Mayer indices in similar orbitals.", "spin_orbit_coupling": "Its shift is that of self-consistent two-component PBE0, in a triple-zeta basis with spin–orbit core potentials on heavy atoms. A light degenerate radical has its first-order lowering instead, and a free F, Cl or Br atom has its hydride's shift plus that lowering (an atom's from the DFT code's built-in PBE atom)."}, "check_against_measurements": "This reaction counts as unchecked, as the check had too few cases like it. On 30 measured exchange enthalpies (nearly all the mean, per ligand, of replacing all of a centre's halides, methyls or hydrides with HF or water), ωB97M-V is off by a mean of 5 kJ/mol (11%), and passes the marks that were set beforehand.", "check_of_the_search": "Of 139 random reactions that were searched again, with 2.5 times the effort and other random starts, 0 of 263 species and 2 of 32 saddles came out over 4 kJ/mol lower. The largest fall in a barrier was 41 kJ/mol (13%). The reaction enthalpies moved by a mean of 0.1 kJ/mol (0.04%). That leaves out 1 whose repeat hadn't ended.", "products_less_reactants": {"enthalpy_at_298_K_kJ_per_mol": {"ωB97M-V": 2.4, "PBE0-D3(BJ)": 5.7, "r²SCAN-D4": -2.5, "ωB97M(2)": 3.4}, "agreement": "The 4 values leave its sign open, as at least one is within 4 kJ/mol of zero. They span 8 kJ/mol.", "its_parts_kJ_per_mol": {"ωB97M-V electronic energy": 6.7, "spin–orbit shift": 0.1, "PBE0-D3(BJ) zero-point energy": -2.8, "heating to 298 K": -1.6}, "PBE0-D3(BJ)_entropy_at_298_K_J_per_mol_K": 84, "ωB97M-V_Gibbs_energy_at_1_bar_kJ_per_mol": {"298 K": -23, "500 K": -41, "700 K": -59}, "D3(BJ)_dispersion's_part_of_PBE0's_value_kJ_per_mol": 37.3}, "barrier": {"path": "One step, in the reactant's spin, in which one molecule of the co-reactant binds to the centre, and passes a hydrogen to the leaving ligand's donor atom. No other mechanism was searched, and one may be faster. Any complex of the two reactants isn't calculated here. Where a Lewis acid meets a base such as NH3 or H2O, the barrier from their complex can be higher by 100 kJ/mol or more.", "search": "It's the lowest found in 48 tries with the learned potential OrbMol-v2, refined in PBE0-D3(BJ). Only the potential's own saddle, which lies close by, was followed downhill to both sides.", "check_against_measurements": "This kind of step is unchecked, as the check had no such case. A check on 9 measured activation energies (of β-hydride elimination from alkyls of B, Al and Ga, and of the decay of SiH4, Si2H6 and GeH4) missed its marks, as only 5 gave a saddle in PBE0. With ωB97M-V added for such saddles, 9 of the same cases give one, and ωB97M-V is off by a mean of 10 kJ/mol (6.3%), and most on Si2H6, whose saddle lies under its products. Its changes between like molecules are 83% off, and too few are clear for a verdict.", "from_the_separate_reactants_to_the_saddle_without_tunnelling": {"enthalpy_at_298_K_kJ_per_mol": {"ωB97M-V": 8.8, "PBE0-D3(BJ)": -0.4, "r²SCAN-D4": -6.6, "ωB97M(2)": 11.6}, "agreement": "The 4 values disagree on its sign. They span 18 kJ/mol, or 207% of ωB97M-V's.", "its_parts_kJ_per_mol": {"ωB97M-V electronic energy": 16.3, "spin–orbit shift": 0.3, "PBE0-D3(BJ) zero-point energy": -2.3, "heating to 298 K": -5.4}, "PBE0-D3(BJ)_entropy_at_298_K_J_per_mol_K": -163, "ωB97M-V_Gibbs_energy_at_1_bar_kJ_per_mol": {"298 K": 57, "500 K": 90, "700 K": 123}, "D3(BJ)_dispersion's_part_of_PBE0's_value_kJ_per_mol": -13.4}, "saddle_in_PBE0-D3(BJ)": {"imaginary_wavenumber_cm⁻¹": 1295, "breaking": [{"bond": "N–H", "length_Å": 1.304, "order": 0.43}, {"bond": "Sn–N", "length_Å": 2.411, "order": 0.46}], "forming": [{"bond": "N–H", "length_Å": 1.291, "order": 0.43}, {"bond": "Sn–N", "length_Å": 2.222, "order": 0.61}], "moving_hydrogen's_intrinsic_charge_e": 0.3, "centre's_intrinsic_charge_e": 0.76, "atoms_Å": "Sn 0.000 0.000 0.000; C 1.132 -2.182 -2.090; Si 2.541 -0.985 -1.733; C 2.921 -0.183 -3.389; C 4.048 -1.974 -1.212; N 2.045 0.125 -0.499; Si 2.927 1.537 -0.026; C 1.771 3.019 0.063; C 4.289 1.991 -1.234; C 3.781 1.367 1.640; H 0.327 -1.701 -2.651; H 0.696 -2.638 -1.200; H 1.514 -2.996 -2.713; H 2.147 0.538 -3.661; H 2.944 -0.954 -4.164; H 3.883 0.330 -3.406; H 4.397 -2.601 -2.037; H 3.832 -2.624 -0.363; H 4.872 -1.317 -0.924; H 2.331 3.916 0.339; H 0.975 2.894 0.801; H 1.305 3.206 -0.908; H 4.841 2.843 -0.827; H 3.894 2.283 -2.208; H 5.005 1.180 -1.386; H 4.501 0.546 1.628; H 4.328 2.288 1.859; H 3.103 1.184 2.475; C -2.186 -2.998 -0.340; Si -1.844 -2.382 1.397; C -2.986 -0.941 1.784; C -2.313 -3.771 2.566; N -0.188 -1.834 1.554; Si 1.088 -2.886 2.132; C 1.342 -4.371 1.016; C 2.673 -1.909 2.273; C 0.739 -3.521 3.867; H -3.220 -3.344 -0.421; H -1.533 -3.836 -0.595; H -2.035 -2.218 -1.088; H -2.875 -0.114 1.079; H -4.027 -1.271 1.740; H -2.802 -0.558 2.791; H -2.191 -3.491 3.614; H -3.367 -4.011 2.404; H -1.738 -4.682 2.388; H 1.744 -4.096 0.041; H 2.048 -5.063 1.483; H 0.409 -4.916 0.852; H 3.510 -2.585 2.464; H 2.887 -1.335 1.373; H 2.619 -1.214 3.113; H 0.007 -4.327 3.900; H 0.385 -2.715 4.514; H 1.671 -3.900 4.293; N 0.167 0.578 2.139; H -0.063 -0.706 2.169; H -0.545 1.195 2.505; H 1.067 0.871 2.494"}}, "rates": {"method": "Transition-state theory for this one path, with no tunnelling or recrossing, for a free precursor molecule in 100 Pa of the co-reactant. It's capped where the step or its reverse would outrun the collisions of hard spheres 5 Å across. Where the two bind by over about 90 kJ/mol, most of the precursor can be held as their complex, and reacts more slowly than this. It's the forward rate alone, in the high-pressure limit, so a small molecule at a reactor's pressure can be far slower, and a surface far faster. The rates aren't checked against measurements, and an error of 10 kJ/mol changes one 8-fold at 300 °C. The methods share their entropies, whose error can be tenfold too, and isn't in the spread.", "200 °C": {"log10_of_the_rate_per_s": {"ωB97M-V": 0.5, "PBE0-D3(BJ)": 1.5, "r²SCAN-D4": 2.2, "ωB97M(2)": 0.2}, "spread_across_methods_in_powers_of_ten": 2.0, "in_ωB97M-V": {"set_by": "the saddle", "ΔH_kJ_per_mol": 9, "log10_of_the_prefactor_of_exp(−ΔH/RT)_per_s": 1.5}}, "300 °C": {"log10_of_the_rate_per_s": {"ωB97M-V": 0.8, "PBE0-D3(BJ)": 1.6, "r²SCAN-D4": 2.2, "ωB97M(2)": 0.5}, "spread_across_methods_in_powers_of_ten": 1.7, "in_ωB97M-V": {"set_by": "the saddle", "ΔH_kJ_per_mol": 10, "log10_of_the_prefactor_of_exp(−ΔH/RT)_per_s": 1.7}}, "400 °C": {"log10_of_the_rate_per_s": {"ωB97M-V": 1.0, "PBE0-D3(BJ)": 1.7, "r²SCAN-D4": 2.2, "ωB97M(2)": 0.7}, "spread_across_methods_in_powers_of_ten": 1.4, "in_ωB97M-V": {"set_by": "the saddle", "ΔH_kJ_per_mol": 11, "log10_of_the_prefactor_of_exp(−ΔH/RT)_per_s": 1.8}}}, "species": [{"species": "Sn(hmds)2", "name": "bis(bis(trimethylsilyl)amido)tin", "formula": "C12H36N2Si4Sn", "spin": "singlet", "spins_tried": ["singlet", "triplet"], "starts_relaxed": {"by the learned potential": 54, "by DFT, until clearly higher": 3}, "in_PBE0-D3(BJ)": {"bonds_to_the_centre": [{"ligand": "hmds", "count": 2, "distances_Å": {"Sn–N": 2.086}, "bond_order": 0.86, "relaxed_force_constant_N_per_m": 211, "ligand's_intrinsic_charge_e": -0.41}], "angles_degrees": {"N–Sn–N": [103]}, "centre's_charge_e": {"intrinsic": 0.81, "Bader": 1.2}, "dipole_moment_D": 0.46, "highest_filled_level_eV": -6.23, "orbital_gap_eV": 4.31, "zero_point_energy_kJ_per_mol": 1201.2, "entropy_at_298_K_J_per_mol_K": 845, "strongest_harmonic_infrared_bands_[cm⁻¹,km/mol]": [[856, 250], [869, 883], [944, 463], [959, 444], [1270, 350]], "atoms_Å": "Sn 0.000 0.000 0.000; C 0.268 -3.045 1.383; Si 1.871 -2.079 1.572; C 1.944 -1.475 3.346; C 3.273 -3.284 1.270; N 1.893 -0.767 0.426; Si 3.379 0.023 -0.014; C 3.030 1.710 -0.757; C 4.449 0.336 1.498; C 4.403 -0.989 -1.217; H -0.619 -2.458 1.638; H 0.146 -3.430 0.368; H 0.282 -3.904 2.060; H 1.871 -2.312 4.045; H 2.872 -0.940 3.556; H 1.114 -0.794 3.552; H 3.242 -3.675 0.250; H 4.256 -2.838 1.430; H 3.180 -4.130 1.956; H 2.424 1.657 -1.660; H 3.977 2.197 -1.006; H 2.516 2.355 -0.038; H 3.929 0.961 2.227; H 4.753 -0.585 2.000; H 5.360 0.860 1.197; H 3.820 -1.331 -2.072; H 4.820 -1.870 -0.727; H 5.238 -0.394 -1.596; C -2.558 1.577 -2.841; Si -0.741 1.878 -2.493; C 0.049 2.694 -3.984; C -0.645 3.115 -1.078; N 0.096 0.418 -2.041; Si 0.626 -0.726 -3.240; C -0.701 -1.000 -4.542; C 0.935 -2.402 -2.458; C 2.174 -0.160 -4.137; H -3.045 1.132 -1.970; H -2.704 0.901 -3.685; H -3.072 2.515 -3.068; H -0.024 2.085 -4.886; H 1.105 2.905 -3.803; H -0.453 3.644 -4.186; H -1.118 4.052 -1.384; H -1.168 2.778 -0.178; H 0.390 3.341 -0.810; H -1.622 -1.376 -4.093; H -0.353 -1.744 -5.264; H -0.943 -0.093 -5.099; H 1.246 -3.108 -3.232; H 1.705 -2.374 -1.688; H 0.019 -2.798 -2.009; H 1.952 0.673 -4.807; H 2.955 0.166 -3.451; H 2.578 -0.974 -4.744"}}, {"species": "NH3", "name": "ammonia", "formula": "H3N", "smiles": "N", "spin": "singlet"}, {"species": "Sn(NH2)(hmds)", "name": "amido(bis(trimethylsilyl)amido)tin", "formula": "C6H20N2Si2Sn", "spin": "singlet", "spins_tried": ["singlet", "triplet"], "starts_relaxed": {"by the learned potential": 38, "by DFT, until clearly higher": 3}, "in_PBE0-D3(BJ)": {"bonds_to_the_centre": [{"ligand": "NH2", "count": 1, "distances_Å": {"Sn–N": 2.02}, "bond_order": 1.07, "relaxed_force_constant_N_per_m": 292, "ligand's_intrinsic_charge_e": -0.35}, {"ligand": "hmds", "count": 1, "distances_Å": {"Sn–N": 2.089}, "bond_order": 0.79, "relaxed_force_constant_N_per_m": 212, "ligand's_intrinsic_charge_e": -0.44}], "angles_degrees": {"N–Sn–N": [94]}, "centre's_charge_e": {"intrinsic": 0.79, "Bader": 1.18}, "dipole_moment_D": 0.78, "highest_filled_level_eV": -6.4, "orbital_gap_eV": 4.8, "zero_point_energy_kJ_per_mol": 664.1, "entropy_at_298_K_J_per_mol_K": 601, "strongest_harmonic_infrared_bands_[cm⁻¹,km/mol]": [[835, 156], [853, 155], [893, 374], [990, 474], [1268, 164]], "atoms_Å": "Sn 0.000 0.000 0.000; N 1.909 -0.057 0.657; H 2.325 0.614 1.283; H 2.575 -0.756 0.365; C -0.679 -4.628 -1.044; Si 0.311 -3.255 -0.235; C 2.093 -3.828 -0.092; C -0.356 -3.013 1.507; N 0.168 -1.767 -1.101; Si 0.134 -1.623 -2.821; C -1.514 -2.132 -3.557; C 1.491 -2.638 -3.623; C 0.418 0.183 -3.272; H -0.595 -5.546 -0.457; H -1.737 -4.365 -1.109; H -0.326 -4.852 -2.053; H 2.555 -3.934 -1.076; H 2.688 -3.117 0.485; H 2.153 -4.796 0.413; H -0.307 -3.954 2.061; H -1.401 -2.692 1.500; H 0.229 -2.282 2.073; H -1.528 -1.967 -4.638; H -1.726 -3.187 -3.376; H -2.328 -1.550 -3.118; H 1.476 -2.508 -4.709; H 2.474 -2.330 -3.260; H 1.378 -3.705 -3.418; H 0.444 0.295 -4.359; H -0.381 0.838 -2.910; H 1.370 0.556 -2.883"}}, {"species": "SiMe3(NHSiMe3)", "name": "hexamethyldisilazane", "formula": "C6H19NSi2", "smiles": "C[Si](C)(C)N[Si](C)(C)C", "spin": "singlet"}], "run_times": ["search over shapes, conformers and spins, with the learned potential OrbMol-v2, 4 runs (4 to 55 atoms): 11 to 924 s each on 4 vCPUs (AMD EPYC).", "PBE0-D3(BJ) relaxations and vibrations, in the DFT code (55 atoms): 898 s on 32 vCPUs (AMD EPYC).", "single points in four functionals, with PBE0's charges and bond orders, in the DFT code, 2 runs (55 to 59 atoms): 373 to 542 s each on 32 vCPUs (AMD EPYC, Intel Xeon).", "PBE0-D3(BJ) relaxations and vibrations, in the DFT code (4 atoms): 7 s on 4 vCPUs (AMD EPYC).", "single points in four functionals, with PBE0's charges and bond orders, in the DFT code (4 atoms): 15 s on 4 vCPUs (AMD EPYC).", "PBE0-D3(BJ) relaxations and vibrations, in the DFT code, 2 runs (28 to 31 atoms): 81 to 701 s each on 16 vCPUs (AMD EPYC).", "single points in four functionals, with PBE0's charges and bond orders, in the DFT code, 2 runs (28 to 31 atoms): 120 to 169 s each on 16 vCPUs (AMD EPYC).", "PBE0 single points without and with spin–orbit coupling, in the DFT code (55 atoms): 79 s on 16 vCPUs (AMD EPYC).", "PBE0 single points without and with spin–orbit coupling, in the DFT code (4 atoms): 3 s on 4 vCPUs (AMD EPYC).", "PBE0 single points without and with spin–orbit coupling, in the DFT code, 2 runs (28 to 31 atoms): 22 to 41 s each on 8 vCPUs (AMD EPYC).", "search for the saddle point, with the learned potential OrbMol-v2 (59 atoms): 3,772 s on 4 vCPUs (AMD EPYC).", "PBE0-D3(BJ) saddle search and vibrations, in the DFT code (59 atoms): 1,416 s on 32 vCPUs (Intel Xeon).", "PBE0 single points without and with spin–orbit coupling, in the DFT code (59 atoms): 52 s on 32 vCPUs (AMD EPYC)."]}